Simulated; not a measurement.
{"formula": "NdZn5", "space_group": "P6/mmm", "property": "shifts of the vibrations at Γ with pressure", "method": {"name": "harmonic modes at Γ, from force constants by perturbation theory in r²SCAN, in cells with 2% less and more volume, with the shape and atoms relaxed", "program": "Our DFT code, with our own scripts for the modes and their slopes", "known_error": "In our only test on a metal, Sb, the slope was nearly twice the measured one, while in 14 insulators without moments, half of 62 measured slopes, all under 10 cm⁻¹ per GPa, were met within 0.4."}, "notes": ["A Grüneisen parameter is −d ln ν/d ln V, and a slope is that times the frequency over the bulk modulus, both at zero pressure and 0 K.", "In our tests, two codes' Grüneisen parameters differed by up to 0.15 for lines above 170 cm⁻¹, and mostly by up to 0.4 for those from 90 to 150, and none under 90 was compared. For a line near 90 cm⁻¹ that pressure softens fast, they were −5.9 and −4.4.", "In our tests on 20 non-magnetic metals in r²SCAN, 1.5 times the k-points along each axis changed the highest line's Grüneisen parameter by 3% or less in 18, and by 10 and 14% in the other two.", "The k-points can move a metal's low modes far: in our tests a denser mesh raised one by half in one metal, and made a large imaginary one real in another.", "Our tests of these vibrations against measurement had no crystal with a partly filled 4f shell in the core.", "The remaining notes are on the crystal's structure and ground state.", "Nd is calculated as trivalent, with its 4f electrons held in the core, so their moment and levels are left out. Its PAW file is pslibrary's, regenerated with an added f projector that was set by agreement with VASP."], "caution": "Some of these results are doubtful; see the notes after them.", "values": {"highest_mode_slope_cm-1_per_GPa": 5.1, "highest_mode_gruneisen_parameter": 1.91, "least_gruneisen_parameter_of_modes_from_50_cm-1": 1.2, "modes": [{"frequency_cm-1": 87, "symmetry": "B1u", "allowed_in": "neither Raman nor infrared", "gruneisen_parameter": 1.2, "slope_cm-1_per_GPa": 1.2, "kinetic_energy_and_motion": "Zn 100%"}, {"frequency_cm-1": 97, "symmetry": "A2u", "allowed_in": "infrared", "gruneisen_parameter": 1.6, "slope_cm-1_per_GPa": 1.8, "kinetic_energy_and_motion": "Nd 69%, Zn 31%"}, {"frequency_cm-1": 102, "symmetry": "E1u", "allowed_in": "infrared", "gruneisen_parameter": 2.3, "slope_cm-1_per_GPa": 2.7, "kinetic_energy_and_motion": "Zn 89%"}, {"frequency_cm-1": 140, "symmetry": "E2g", "allowed_in": "Raman", "gruneisen_parameter": 1.8, "slope_cm-1_per_GPa": 2.8, "kinetic_energy_and_motion": "Zn 100%"}, {"frequency_cm-1": 143, "symmetry": "E1u", "allowed_in": "infrared", "gruneisen_parameter": 1.9, "slope_cm-1_per_GPa": 3.1, "kinetic_energy_and_motion": "Zn 54%, Nd 46%"}, {"frequency_cm-1": 148, "symmetry": "E2u", "allowed_in": "neither Raman nor infrared", "gruneisen_parameter": 1.9, "slope_cm-1_per_GPa": 3.3, "kinetic_energy_and_motion": "Zn 100%"}, {"frequency_cm-1": 164, "symmetry": "B1g", "allowed_in": "neither Raman nor infrared", "gruneisen_parameter": 2.0, "slope_cm-1_per_GPa": 3.9, "kinetic_energy_and_motion": "Zn 100%"}, {"frequency_cm-1": 176, "symmetry": "E1u", "allowed_in": "infrared", "gruneisen_parameter": 2.09, "slope_cm-1_per_GPa": 4.3, "kinetic_energy_and_motion": "Zn 88%"}, {"frequency_cm-1": 214, "symmetry": "B2u", "allowed_in": "neither Raman nor infrared", "gruneisen_parameter": 2.23, "slope_cm-1_per_GPa": 5.5, "kinetic_energy_and_motion": "Zn 100%"}, {"frequency_cm-1": 231, "symmetry": "A2u", "allowed_in": "infrared", "gruneisen_parameter": 1.91, "slope_cm-1_per_GPa": 5.1, "kinetic_energy_and_motion": "Zn 99%"}], "bulk_modulus_GPa": 87, "percent_change_of_axes_for_1_percent_of_volume": {"a": 0.36, "c": 0.28}}, "structure": {"cell": {"a": 5.352, "c": 4.166}, "sites": [["Nd", "1a", 0, 0, 0], ["Zn", "2c", "1/3", "2/3", 0], ["Zn", "3g", 0.5, 0, 0.5]], "relaxed_in": "r²SCAN", "starting_structure": "a measured one from the Crystallography Open Database"}, "ground_state": {"method": "r²SCAN", "program": "our DFT code", "energy_above_hull_meV_per_atom": 0, "magnetic_order_without_4f_moments": "none"}, "notes_on_the_results": {"notes": ["If it's really a metal, free electrons largely hide the infrared lines.", "A separate calculation of its harmonic spectrum, by frozen waves, found no imaginary mode at its own wavevectors.", "The remaining notes are on the crystal's structure and ground state.", "Learned potentials relaxed some other structures of this formula and put them higher, and DFT didn't calculate them, so one may still be lower."]}, "run_times": {"this_property": ["Our DFT code, r²SCAN relaxation in a fixed cell, 4 runs (6 atoms, 972 k-points, 1 step): 21 to 26 s each on 4 vCPUs (Intel Xeon), summing to 99 s.", "Our DFT code, r²SCAN relaxation in a fixed cell (6 atoms, 972 k-points, 1 step): 9 s on 16 vCPUs (Intel Xeon).", "Our DFT code, r²SCAN DFPT Γ-point phonons with their ground state, 3 runs (6 atoms, 972 k-points): 2.8 to 5.0 min each on 16 vCPUs, summing to 12 min.", "Together these used 3.4 vCPU-hours."]}}